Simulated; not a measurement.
{"formula": "MgPd5", "space_group": "Cmmm", "property": "plasma frequency and Fermi velocity", "method": {"name": "r²SCAN", "program": "The DFT code and BoltzTraP2 26.3.1", "known_error": "In our tests on 28 metals, its plasma frequencies missed the measured ones by 13% in the median and were mostly too high, most of all in the magnets Fe and FeSn, at 1.7 and 2.6 times the measured."}, "notes": ["BoltzTraP2 interpolated the bands from 2508 irreducible k-points. The sums over the Fermi surface are at 300 K, without spin–orbit coupling. The plasma frequency is Drude's, unscreened. All electrons are taken to have one mean free path λ, which isn't calculated. Correlations that make electrons heavier are left out."], "caution": "The crystal's structure or ground state is in some doubt; see the notes after the results.", "structure": {"cell": {"a": 3.868, "b": 11.887, "c": 3.93}, "sites": [["Mg", "2a", 0, 0, 0], ["Pd", "2c", 0.5, 0, 0.5], ["Pd", "4i", 0, 0.3341, 0], ["Pd", "4j", 0, 0.1666, 0.5]], "relaxed_in": "r²SCAN", "starting_structure": "a calculated one from the Alexandria database"}, "values": {"plasma_frequency_eV": 4.78, "rms_fermi_velocity_1e5_m_per_s": 3.49, "resistivity_times_mean_free_path_1e-16_ohm_m2": 10.1, "lowest_plasma_frequency_eV": 3.98, "highest_plasma_frequency_eV": 5.25, "resistivity_times_mean_free_path_along_best_axis_1e-16_ohm_m2": 8.16, "resistivity_times_mean_free_path_along_worst_axis_1e-16_ohm_m2": 13.5}, "ground_state": {"method": "r²SCAN", "program": "dft", "energy_above_hull_meV_per_atom": 0, "magnetic_order": "none"}, "notes_on_the_results": {"notes": ["The plasma frequency is 5.25 eV along a, 5.01 along c and 3.98 along b, with a root mean square of 4.78. On their own k-mesh, these sums have 1.08 states per eV and atom at the Fermi level.", "The resistivity times λ is 8.16 × 10⁻¹⁶ Ω m² along a, 10.0 along c and 13.5 along b, with a harmonic mean of 10.1.", "The remaining notes are on the crystal's structure and ground state.", "Learned potentials relaxed some other structures of this formula and put them higher, and DFT didn't calculate them, so one may still be lower."]}, "run_times": {"this_property": ["r²SCAN single point with band energies, 4 runs (6 atoms, 480 k-points): from 15 s (bands at 149 k-points) to 27 s (bands at 320 k-points) on 4 vCPUs (AMD EPYC), summing to 86 s.", "r²SCAN single point with band energies, 4 runs (6 atoms, 480 k-points): from 8 s (bands at 375 k-points) to 14 s (bands at 961 k-points) on 16 vCPUs (AMD EPYC), summing to 47 s.", "BoltzTraP2, band interpolation and Boltzmann transport, 4 runs (6 atoms, 7 bands): from 16 s (149 irreducible k-points) to 60 s (2,508 irreducible k-points) on 4 vCPUs (AMD EPYC), summing to 1.9 min.", "Together these used 26 vCPU-minutes."]}}